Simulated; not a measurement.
{"what": "The least recoil energy that knocks SiBr off a surface, as in sputtering and in the ion step of plasma atomic layer etching", "surface": "Si(111), with one H on each top Si atom, then modified (H replaced by Br: 9 in the cell, or 7.8 per nm²)", "kick": "It's given to the group SiBr, led by its Si, along the outward normal. All its atoms get the same velocity, whereas a real collision usually hits one. Of a recoil of the Si alone, only 26% would be the motion of the group as a whole, so its threshold could be quite different.", "series": "Other records change the material, its ending, the modifier, its coverage, the kicked atoms or the angle.", "method": "Born–Oppenheimer molecular dynamics in plane-wave PAW DFT, with r²SCAN in VASP, a cutoff of 400 eV and no dipole correction. It has a shifted 2×2 mesh, Gaussian smearing of 0.08 eV, whose free energy it follows, and the PAW files Br, H and Si.", "search": "The kicked atoms are given one common velocity, and the rest start still, at 0 K. Velocity Verlet moves them on VASP's forces, with no thermostat and a time step that keeps each move under about 0.1 Å. As bonds stretch, the electrons are solved again from spin-polarised starts, and a lower state is taken. A trial near the threshold then goes back to about where that state became the lower. The energy that it still gains is added to the outward motion of the kicked atoms and their ligands. A trial ends once the leading atom has turned back, or has come clear, with whatever it carries, by 2.5 Å more than the covalent radii's sum and at least 4 Å, or by 0.8 Å less once it's over the whole slab and pulled by under 0.2 eV/Å. One that does neither in 1.6 ps or 700 steps, or that nears the slab's next image, counts as not leaving. One that is clear counts as leaving if it has energy to spare. That is its kinetic energy along the normal, less the binding that remains and the numerical drift of the total energy, of which a hot molecule, or one with atoms that weren't kicked, is charged only its rise's share. The binding comes from the slab and the fragment calculated apart, each neutral and as it stands. Kicks are tried until one that takes it off and one that doesn't lie within 6%. That assumes that a stronger kick never does less, which can fail where the atom runs into others or can take them with it. Where that seemed likely, a weaker kick was tried too.", "limits": "This is one site and one direction, and counts only the first flight. What leaves is taken to be neutral, and the electrons stay in their lowest state that was found. Their total spin is free to change, which a real flight may be too quick for, and would then cost more. There are no vibrations, which would spread the threshold, and no spin–orbit coupling, which would lower it for a heavy open-shell atom. It isn't the ion energy at which sputtering begins, since an ion passes on only part of its energy, and that has to be turned outwards.", "check_against_measurements": "Three thresholds in r²SCAN were checked against electron-beam damage. A threshold's largest part is the energy to free an atom, which was checked by 24 elements' cohesive energies, without zero-point or spin–orbit terms. In r²SCAN those are a mean of 0.36 eV (6%) off, and the differences between elements 0.51 eV (25%), of which 94% have the right sign. The three thresholds meet the marks that were set beforehand, but those differences miss theirs, of 20%, so a comparison between elemental solids is rough. Si's own cohesive energy is 4.67 eV, 0.2% over its sublimation enthalpy at 298 K (CODATA, 1989). Its bonds to other elements weren't checked.", "slab": "Br₉H₉Si₅₄, over 115 Å². The slab was cut from the bulk crystal, with 3 bilayers and an H-capped back. The lowest bilayer and its H are held. The modified layer is the lowest, in r²SCAN+rVV10 in our DFT code, of those that learned potentials proposed after 16,824 trial structures. A plasma leaves a layer that is less ordered, and often thicker. Its lattice is r²SCAN+rVV10's, from our DFT code. Its free atoms were relaxed in r²SCAN in VASP, to a largest force of 0.03 eV/Å.", "threshold_in_r²SCAN": {"eV": 15.7, "between_eV": [15.3, 16.16], "found": "as the middle of those two kicks, to within 2.7%", "the_Si_leaves_just_above_it_as": "SiBr", "ratio_to_the_frozen_removal_energy": 2.6}, "doubts": ["Some of these results are doubtful; see the notes after them."], "the_kicked_atoms": {"about": "In r²SCAN, before the kick. Bonds are judged by distance, up to 1.25 times the covalent radii's sum, but none is counted between a compound's cations, and only one for an H on a non-metal. Bader's charges scatter by about 0.1 e between like atoms, and divide a bond between the host's own atoms unreliably.", "kicked_mass_Da": 108.0, "depth_of_the_Si_under_the_highest_atom_Å": 2.23, "bonds_to_the_rest_Å": {"Si–Si": [2.35, 2.35, 2.35]}, "bonds_within_the_group_Å": {"Si–Br": [2.23]}, "Bader_charges_e": {"the_kicked_Si": 0.67, "the_whole_group": 0.03, "mean_of_the_atoms_that_hold_it": {"Si": 0.01}}, "the_slab's_gap_on_these_k_points_eV": 1.32}, "frozen_removal_energy": {"about": "The energy to take the kicked atoms far away with every atom frozen, theirs and the slab's, as single points on the r²SCAN structure. The slab and the free atoms are each neutral, and each the lowest that a few starting spins led to. The other methods start from r²SCAN's electronic states, and only rVV10 has long-range dispersion. Nothing relaxes, so it's more than a desorption energy.", "eV": {"r²SCAN": 6.06, "r²SCAN+rVV10": 6.4, "PBEsol": 5.89, "RPBE": 4.87, "HSE06": 6.12}, "the_methods": "agree that it costs energy", "spread_eV": 1.52, "spread_%_of_r²SCAN's": 25.2, "moments_in_r²SCAN_μB": {"free SiBr": 1, "the slab that is left": 0.0}, "note": "A level of the slab's is partly filled, by the smearing or at only some k-points, so its moment isn't an isolated vacancy's."}, "trials_in_r²SCAN": [{"kick_eV": 8.778, "outcome": "the Si turned back", "kicked_atoms_that_tore_off_the_Si": ["Br"], "after_fs": 92, "steps_calculated": 34, "highest_rise_of_the_group's_centre_Å": 2.44, "gained_by_changes_of_spin_state_eV": 0.02, "drift_of_the_total_energy_%_of_the_kick": 0.4}, {"kick_eV": 10.97, "outcome": "the Si turned back", "kicked_atoms_that_tore_off_the_Si": ["Br"], "others_that_flew_clear_and_were_taken_out": ["Br, with 4.38 eV along the normal"], "after_fs": 84, "steps_calculated": 38, "highest_rise_of_the_group's_centre_Å": 2.65, "gained_by_changes_of_spin_state_eV": 0.01, "drift_of_the_total_energy_%_of_the_kick": 0.4}, {"kick_eV": 13.71, "outcome": "the Si turned back", "kicked_atoms_that_tore_off_the_Si": ["Br"], "after_fs": 84, "steps_calculated": 45, "highest_rise_of_the_group's_centre_Å": 3.12, "gained_by_changes_of_spin_state_eV": 0.01, "drift_of_the_total_energy_%_of_the_kick": 0.3}, {"kick_eV": 15.3, "outcome": "the Si turned back", "kicked_atoms_that_tore_off_the_Si": ["Br"], "others_that_flew_clear_and_were_taken_out": ["Br, with 4.63 eV along the normal"], "after_fs": 247, "steps_calculated": 92, "highest_rise_of_the_group's_centre_Å": 4.01, "gained_by_changes_of_spin_state_eV": 0.02, "drift_of_the_total_energy_%_of_the_kick": 0.3}, {"kick_eV": 16.16, "outcome": "SiBr leaves", "after_fs": 123, "steps_calculated": 61, "highest_rise_of_the_group's_centre_Å": 5.0, "kinetic_energy_along_the_normal_eV": 6.46, "binding_that_remains_eV": 0.32, "spare_eV": 6.07, "gained_by_changes_of_spin_state_eV": 0.01, "drift_of_the_total_energy_%_of_the_kick": 0.5}, {"kick_eV": 17.07, "outcome": "SiBr leaves", "after_fs": 113, "steps_calculated": 60, "highest_rise_of_the_group's_centre_Å": 4.9, "kinetic_energy_along_the_normal_eV": 7.75, "binding_that_remains_eV": 0.29, "spare_eV": 7.39, "gained_by_changes_of_spin_state_eV": 0.04, "drift_of_the_total_energy_%_of_the_kick": 0.5}, {"kick_eV": 21.25, "outcome": "SiBr leaves", "after_fs": 90, "steps_calculated": 70, "highest_rise_of_the_group's_centre_Å": 4.75, "kinetic_energy_along_the_normal_eV": 13.34, "binding_that_remains_eV": 0.25, "spare_eV": 13.03, "gained_by_changes_of_spin_state_eV": 0.01, "drift_of_the_total_energy_%_of_the_kick": 0.3}], "the_slowest_flight_that_left": {"about": "In r²SCAN, after the kick of 16.16 eV. The rise, the kinetic energy and the pull are along the normal, for the centre of mass of the kicked atoms with any ligands that hung on them, less any that have broken away. Their moment is that within the PAW spheres, which hold only part of it.", "columns": ["fs", "rise_Å", "kinetic_energy_eV", "the_cell's_potential_energy_eV", "pull_back_eV_per_Å", "moment_μB"], "rows": [[9.69, 0.52, 15.3, 0.82, 3.1, 0.0], [19.92, 1.03, 13.28, 2.47, 4.36, 0.0], [30.5, 1.53, 11.18, 4.07, 3.79, 0.0], [41.6, 2.01, 9.83, 5.27, 2.43, 0.25], [55.24, 2.56, 8.79, 6.32, 1.7, 0.12], [67.69, 3.04, 7.98, 7.29, 1.61, 0.11], [81.03, 3.54, 7.29, 8.33, 1.13, 0.12], [95.47, 4.05, 6.84, 9.07, 0.66, 0.13], [110.36, 4.56, 6.58, 9.12, 0.36, 0.18]], "hardest_pull_eV_per_Å": 4.39, "at_a_rise_of_Å": 1.12, "as_SiBr_comes_clear": {"angle_from_the_normal_deg": 1, "kinetic_energy_of_its_sideways_motion_eV": 0.0, "kinetic_energy_of_its_rotation_and_vibration_eV": 0.31, "kinetic_energy_of_the_slab_eV": 0.89, "largest_move_of_an_atom_of_the_slab_Å": 0.5}}, "tests_of_the_method": {"The frozen removal energy in r²SCAN on a Γ-centred 3×3 mesh": {"eV": 6.05, "difference_eV": 0.0, "difference_%": 0.0}}, "structure": {"about": "In Å, with atoms counted from 0.", "cell": [[11.531, 0.0, 0.0], [-5.766, 9.986, 0.0], [0.0, 0.0, 24.8]], "symbols": ["Si", "Si", "Si", "Si", "Si", "Si", "Si", "Si", "Si", "Si", "Si", "Si", "Si", "Si", "Si", "Si", "Si", "Si", "H", "H", "H", "H", "H", "H", "H", "H", "H", "Si", "Si", "Si", "Si", "Si", "Si", "Si", "Si", "Si", "Si", "Si", "Si", "Si", "Si", "Si", "Si", "Si", "Si", "Si", "Si", "Si", "Si", "Si", "Si", "Si", "Si", "Si", "Si", "Si", "Si", "Si", "Si", "Si", "Si", "Si", "Si", "Br", "Br", "Br", "Br", "Br", "Br", "Br", "Br", "Br"], "positions": [[1.922, 7.767, 3.496], [5.766, 1.11, 3.496], [3.844, 4.438, 3.496], [5.766, 7.767, 3.496], [9.609, 1.11, 3.496], [7.687, 4.438, 3.496], [-1.922, 7.767, 3.496], [1.922, 1.11, 3.496], [0.0, 4.438, 3.496], [0.0, 6.658, 4.28], [3.844, 0.0, 4.28], [1.922, 3.329, 4.28], [3.844, 6.658, 4.28], [7.687, 0.0, 4.28], [5.766, 3.329, 4.28], [-3.844, 6.658, 4.28], [0.0, 0.0, 4.28], [-1.922, 3.329, 4.28], [1.922, 7.767, 2.0], [5.766, 1.11, 2.0], [3.844, 4.438, 2.0], [5.766, 7.767, 2.0], [9.609, 1.11, 2.0], [7.687, 4.438, 2.0], [-1.922, 7.767, 2.0], [1.922, 1.11, 2.0], [0.0, 4.438, 2.0], [3.843, 6.658, 6.629], [7.687, 0.001, 6.629], [5.765, 3.329, 6.629], [-3.844, 6.658, 6.629], [-5.766, 9.987, 6.629], [-1.922, 3.329, 6.629], [0.0, 6.658, 6.629], [3.843, 0.001, 6.629], [1.921, 3.329, 6.629], [1.922, 5.548, 7.415], [0.0, 8.877, 7.415], [3.843, 2.22, 7.415], [5.765, 5.548, 7.415], [3.843, 8.877, 7.415], [7.687, 2.22, 7.415], [-1.922, 5.548, 7.415], [-3.844, 8.877, 7.415], [0.0, 2.22, 7.415], [5.765, 5.548, 9.771], [3.843, 8.876, 9.771], [7.687, 2.219, 9.771], [-1.922, 5.548, 9.771], [-3.844, 8.876, 9.771], [-0.001, 2.219, 9.771], [1.921, 5.548, 9.771], [-0.001, 8.876, 9.771], [3.843, 2.219, 9.771], [3.843, 4.438, 10.538], [1.921, 7.767, 10.538], [5.765, 1.109, 10.538], [7.687, 4.438, 10.538], [5.765, 7.767, 10.538], [9.609, 1.109, 10.538], [-0.001, 4.438, 10.538], [-1.922, 7.767, 10.538], [1.921, 1.109, 10.538], [5.765, 1.112, 12.764], [-1.923, 7.77, 12.764], [3.844, 4.44, 12.764], [0.0, 4.44, 12.764], [5.766, 7.769, 12.764], [1.922, 7.77, 12.764], [1.922, 1.112, 12.764], [-1.922, 1.112, 12.764], [7.687, 4.441, 12.764]], "held_atoms": [0, 1, 2, 3, 4, 5, 6, 7, 8, 9, 10, 11, 12, 13, 14, 15, 16, 17, 18, 19, 20, 21, 22, 23, 24, 25, 26], "kicked_atoms": [54, 65], "direction_of_the_kick": [0, 0, 1], "moves_of_over_0.2_Å_by_the_end_of_the_trial_at_16.16_eV": {"Si 45": [-0.4, -0.18, 0.18], "Si 51": [0.41, -0.24, 0.17], "Si 53": [-0.05, 0.44, 0.18], "Si 54": [-0.12, 0.07, 4.22], "Br 65": [0.0, 0.0, 5.27]}}, "notes_on_the_results": {"doubts": ["A kick of 8.778 eV already tears Br off the Si, which stays. So the kick that the Si needs doesn't show how strongly it's held."]}, "run_times": ["r²SCAN relaxation in VASP (72 atoms): 190 s on 32 vCPUs (Intel Xeon).", "single point in VASP (r²SCAN), 7 runs (70 to 72 atoms): 93 to 563 s each on 32 vCPUs (AMD EPYC, Intel Xeon).", "single points of a free atom or molecule in VASP, in several spin states (r²SCAN), 4 runs (2 atoms): 59 to 111 s each on 16 vCPUs (AMD EPYC, Intel Xeon).", "a leg of a r²SCAN trajectory in VASP, 18 runs (72 atoms): 534 to 5,364 s each on 32 vCPUs (AMD EPYC, Intel Xeon).", "single points in VASP (r²SCAN, r²SCAN+rVV10, PBEsol, RPBE), 2 runs (70 to 72 atoms): 132 to 144 s each on 32 vCPUs (AMD EPYC, Intel Xeon).", "single points of a free atom or molecule in VASP, in several spin states (r²SCAN, r²SCAN+rVV10, PBEsol, RPBE) (2 atoms): 94 s on 16 vCPUs (AMD EPYC).", "r²SCAN single point in VASP, with Bader's charges by critic2 (72 atoms): 75 s on 32 vCPUs (Intel Xeon).", "single points in VASP (r²SCAN, HSE06), 2 runs (70 to 72 atoms): 1,358 to 1,428 s each on 32 vCPUs (AMD EPYC).", "single points of a free atom or molecule in VASP, in several spin states (r²SCAN, HSE06) (2 atoms): 122 s on 16 vCPUs (AMD EPYC)."]}